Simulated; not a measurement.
{"formula": "Sc2Rh3Zn", "space_group": "P-3m1", "property": "plasma frequency and Fermi velocity", "method": {"name": "r²SCAN", "program": "The DFT code and BoltzTraP2 26.3.1", "known_error": "In our tests on 28 metals, its plasma frequencies missed the measured ones by 13% in the median and were mostly too high, most of all in the magnets Fe and FeSn, at 1.7 and 2.6 times the measured."}, "notes": ["BoltzTraP2 interpolated the bands from 231 irreducible k-points. The sums over the Fermi surface are at 300 K, without spin–orbit coupling. The plasma frequency is Drude's, unscreened. All electrons are taken to have one mean free path λ, which isn't calculated. Correlations that make electrons heavier are left out."], "structure": {"cell": {"a": 4.444, "c": 5.365}, "sites": [["Sc", "2d", "1/3", "2/3", 0.1856], ["Rh", "1a", 0, 0, 0], ["Rh", "2d", "1/3", "2/3", 0.6728], ["Zn", "1b", 0, 0, 0.5]], "relaxed_in": "r²SCAN", "starting_structure": "a calculated one from the Alexandria database"}, "values": {"plasma_frequency_eV": 4.63, "rms_fermi_velocity_1e5_m_per_s": 7.29, "resistivity_times_mean_free_path_1e-16_ohm_m2": 17.7, "lowest_plasma_frequency_eV": 4.46, "highest_plasma_frequency_eV": 4.72, "resistivity_times_mean_free_path_along_best_axis_1e-16_ohm_m2": 17.2, "resistivity_times_mean_free_path_along_worst_axis_1e-16_ohm_m2": 18.8}, "ground_state": {"method": "r²SCAN", "program": "dft", "energy_above_hull_meV_per_atom": 0, "magnetic_order": "none"}, "notes_on_the_results": {"notes": ["The plasma frequency is 4.72 eV in the ab plane and 4.46 along c, with a root mean square of 4.63. On their own k-mesh, these sums have 0.24 states per eV and atom at the Fermi level.", "The resistivity times λ is 17.2 × 10⁻¹⁶ Ω m² in the ab plane and 18.8 along c, with a harmonic mean of 17.7."]}, "run_times": {"this_property": ["r²SCAN single point with band energies, 3 runs (6 atoms, 486 k-points): from 12 s (bands at 101 k-points) to 21 s (bands at 320 k-points) on 4 vCPUs (AMD EPYC), summing to 46 s.", "BoltzTraP2, band interpolation and Boltzmann transport, 2 runs (6 atoms, 3 bands): 9 s (231 irreducible k-points) and 10 s (101 irreducible k-points) on 4 vCPUs (AMD EPYC).", "Together these used 4.3 vCPU-minutes."]}}